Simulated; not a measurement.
{"formula": "PdAg2Au", "space_group": "P4/mmm", "property": "optical response and colour of a metal", "method": {"name": "r²SCAN", "program": "dft", "known_error": "In our tests on 21 metals, its reflectance near 633 nm missed the measured one by 4 percentage points in the median, but by 19 to 28 in copper, TiN and AuAl₂, and in an earlier test by 38 in VN."}, "notes": ["The spectrum is that of independent particles, without local fields or spin–orbit coupling. The free electrons' damping isn't calculated, but taken as 0.1 eV. The transitions between bands are smeared by 0.1 eV, and their lifetimes, which would smooth peaks and dips, are left out.", "A reflectance is a flat surface's at normal incidence, and the colour is that of its mirror reflection in daylight. They and ε are means over polarisations. The film is free-standing and has that mean ε, and the sunlight is AM1.5G. The sphere is far smaller than the wavelength, and a value for a range is a mean over photon energy. The dip is the lowest clear local minimum from 390 to 750 nm, and its place is only rough.", "r²SCAN puts the filled d bands of Ag and Au too high, so any transitions from them begin too low, in a true metal by some tenths of an eV.", "The lowest plasmon is taken as the first energy at which ε₁ rises through zero with an ε₂ under 2, or under 5 if that zero is sharp."], "structure": {"cell": {"a": 4.048, "c": 4.067}, "sites": [["Pd", "1a", 0, 0, 0], ["Ag", "2e", 0, 0.5, 0.5], ["Au", "1c", 0.5, 0.5, 0]], "relaxed_in": "r²SCAN", "starting_structure": "a calculated one from the Alexandria database"}, "values": {"unscreened_plasma_energy_of_free_electrons_eV": 6.98, "least_unscreened_plasma_energy_over_polarisations_eV": 6.85, "polarisation_of_plasmon_and_onset": "none, as they are those of the mean ε", "lowest_plasmon_eV": null, "interband_onset_eV": null, "reflectance_percent": {"450 nm": 47, "550 nm": 59, "633 nm": 66, "650 nm": 66}, "permittivity_at_633_nm": {"ε1": -10, "ε2": 13}, "dip_in_reflectance": {"wavelength_nm": 470, "reflectance_percent": 46}, "interband_ε2": {"0.5 eV": 16, "0.75 eV": 16, "1 eV": 15, "1.25 eV": 11, "1.5 eV": 17, "2 eV": 12, "3 eV": 11, "5 eV": 4.4}, "plasmonic_quality_−ε1/ε2_at_633_nm": 0.75, "colour_CIELAB": {"L*": 81, "a*": 4, "b*": 11, "C*": 11}, "sunlight_absorbed_by_an_opaque_piece_percent": 33, "daylight_through_a_10_nm_film_percent": 37, "width_of_hyperbolic_range_eV": 0.0, "absorption_of_a_small_sphere_in_water_um2_per_um3": {"400 to 700 nm": 23, "700 to 1350 nm": 5.5}, "mean_interband_ε2_from_800_to_2500_nm": 15}, "ground_state": {"method": "r²SCAN", "program": "dft", "energy_above_hull_meV_per_atom": 0, "magnetic_order": "none"}, "notes_on_the_results": {"notes": ["The free electrons' plasma energy is 6.98 eV (7.0 across c and 6.8 along c). The mean ε₁ first rises through zero at 6.49 eV, but with an ε₂ of 3.1 that is too damped to count as a plasmon. With such a loss a zero counts only if its width is under a fifth of its energy, and this one's width is more than that energy. The mean ε has no plasmon up to 24 eV.", "Up to 8 eV, the mean ε₂ of the transitions between bands has local peaks of 18 at 1.6 eV and 11 at 2.9 eV. It is already over 1 at 0.3 eV, the lowest energy that is looked at, so no onset is given.", "At 633 nm, depending on the polarisation, it reflects 67% across c and 64% along c, a contrast of 3 points.", "The absorption of a small sphere of it in water has no strong, clear peak between 0.5 and 5 eV, but rises to 92 μm² per μm³ by 5 eV. The sphere's plasmon needs ε₁ near −3.5 and a small ε₂.", "From 6.42 eV to 6.56 eV, ε₁ is negative for one polarisation and positive for another. But to count as hyperbolic it has to be larger in size than ε₂ in both, and no such range is 0.05 eV wide. Within that stretch it comes nearest at 6.46 eV, where ε is −0.04 + 3.2i across c and 0.04 + 3.1i along c."]}, "run_times": {"this_property": ["r²SCAN single point with independent-particle optics (4 atoms, 864 k-points, 64 bands, k·p interpolation between the k-points): 38 s on 4 vCPUs (AMD EPYC)."]}}